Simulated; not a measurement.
{"formula": "TaSiAs", "space_group": "P4/nmm", "property": "surface energy and work function", "of": {"face": "(0 0 1)", "termination": "As, with Ta at 1.05 Å beneath it as cut"}, "method": {"name": "r²SCAN on a slab", "program": "dft", "known_error": "In our r²SCAN tests, work functions were 0.2 eV too low on average and up to 0.7 (37 faces of 16 crystals), and five elements' mean surface energies within 21% of measurement; compounds' are untested."}, "notes": ["The surface stress is rough: in our test on one face of a metal, it went from 0.8 to 1.9 N/m with the mesh and the thickness.", "The cut breaks 16.3 Ta–As (2.82 Å) bonds per nm², besides 32.6 As–As (3.05 Å) contacts, for the two new faces together.", "The slab is bare and stoichiometric. A learned potential (PET-OMat) chose its cut and starting positions, from which r²SCAN relaxed it. A reconstruction may have been missed, and no other thickness was tried.", "The values leave out spin–orbit coupling."], "structure": {"origin_choice": 2, "cell": {"a": 3.502, "c": 7.869}, "sites": [["Ta", "2c", 0.25, 0.25, 0.2546], ["Si", "2a", 0.75, 0.25, 0], ["As", "2c", 0.25, 0.25, 0.6126]], "relaxed_in": "r²SCAN", "starting_structure": "a measured one from the Crystallography Open Database", "slab": {"atoms": 12, "thickness_A": 15.7, "surface_cell": {"a": 3.5, "b": 3.5, "gamma": 90.0}}}, "values": {"surface_energy_J_per_m2": 0.93, "work_function_eV": 5.21, "tensile_surface_stress_averaged_over_directions_N_per_m": 2.5, "outer_atoms_move_out_from_slab_middle_A": {"As": 0.03}}, "ground_state": {"method": "r²SCAN", "program": "dft", "energy_above_hull_meV_per_atom": 0, "magnetic_order": "none"}, "run_times": {"this_property": ["The learned potential PET-OMat, first guess at the structure, which DFT may not use (6 atoms): 10 s on 4 vCPUs (Intel Xeon).", "The learned potential PET-OMat, screening and relaxations of candidate slabs, 3 runs (at most 112 atoms): from 28 s (1 face) to 74 s (12 faces) on 16 vCPUs, summing to 2.4 min.", "r²SCAN relaxation in a fixed cell (12 atoms, 121 k-points, cell with vacuum, 4 steps): 19 s on 4 vCPUs (Intel Xeon 6975P-C).", "r²SCAN relaxation in a fixed cell, 3 runs (cell with vacuum): from 34 s (24 atoms, 55 k-points, 5 steps) to 93 s (48 atoms, 33 k-points, 6 steps) on 16 vCPUs (AMD EPYC), summing to 2.7 min.", "r²SCAN single point, 4 runs: from 11 s (6 atoms, 2,304 k-points) to 41 s (6 atoms, 2,352 k-points) on 4 vCPUs, summing to 1.8 min.", "r²SCAN single point, 4 runs: from 16 s (12 atoms, 1,216 k-points) to 2.2 min (48 atoms, 64 k-points, cell with vacuum) on 16 vCPUs (AMD EPYC), summing to 3.6 min.", "Together these used 2.5 vCPU-hours.", "These runs were for 4 cuts of its faces together."]}}